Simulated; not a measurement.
{"formula": "ZnGa2Se4", "space_group": "I-4", "property": "point defect", "of": {"defect": "Al on Zn's site"}, "method": {"name": "HSE06 supercell at one k-point, with the atoms held where r²SCAN left them after a search in PBEsol, and corrected for its size", "program": "VASP 6.6.1, with our DFT code for the band gap and the permittivities, and pydefect 0.10.1 for the correction", "known_error": "Twenty donors' levels were 0.13 eV from measured ones on average, but the eight deeper than 0.1 eV were 0.3 off and the worst 1.2."}, "notes": ["Charges from +1 to −1 were calculated, in a supercell of 56 atoms whose images lie 11.1 Å apart. There, at one mean-value k-point, away from Γ, VASP relaxed eleven defect structures with PBEsol, and then, with r²SCAN, the best at each charge that the defect held. A relaxation stops, often at its first step in the second functional, once it is predicted to gain under 4 meV more in the first or 8 meV in the second, and that gain is counted. One that runs out of steps may have up to 50 meV left. The size correction (after Kumagai and Oba) uses a static permittivity of 9.6 to 10.1 by axis.", "Only the nearest neighbours are listed, so longer bonds may be left out.", "The remaining notes are on the crystal's structure and ground state.", "The gap in r²SCAN is typically 20 to 30% too narrow, by our tests."], "caution": "Some of these results are doubtful; see the notes after them.", "structure": {"cell": {"a": 5.569, "c": 10.929}, "sites": [["Zn", "2a", 0, 0, 0], ["Ga", "2b", 0, 0, 0.5], ["Ga", "2c", 0, 0.5, 0.25], ["Se", "8g", 0.2362, 0.257, 0.6322]], "relaxed_in": "r²SCAN", "starting_structure": "a calculated one from the Materials Project"}, "values": {"host_band_gap_eV": 2.52, "stable_charges": [1, 0], "transition_levels": [{"charges": "+1/0", "above_valence_band_eV": 2.49, "below_conduction_band_eV": 0.03, "kind": "shallow donor"}]}, "ground_state": {"method": "r²SCAN", "program": "our DFT code", "energy_above_hull_meV_per_atom": 0, "magnetic_order": "none"}, "notes_on_the_results": {"notes": ["VASP then ran HSE06 on three of the defect's structures and on the perfect cell, with the atoms held. Those are the states that were stable in r²SCAN or might become so, and the hybrid hasn't tested any other charge. The valence-band top is the perfect cell's highest level, moved by r²SCAN's step from its k-point to the true top, and the gap of 2.5 eV is HSE06's by our DFT code.", "As the Fermi level rises through the gap, the defect's charge goes from +1 to 0. (+1/0) is shallow: no deeper state of its electron was found, and a hydrogen-like model with a calculated band mass of 0.18 free-electron masses binds it by roughly 0.026 eV. No negative state was found to be stable in the gap (though the crossing (+1/−1) lies only 0.23 eV inside the conduction band).", "Counting from the valence-band top, the study from r²SCAN's energies, in the same gap, has (+1/0) shallow, about 0.026 eV from the conduction-band bottom by a hydrogen-like model.", "At a charge of +1, it has 4 Se at 2.43 Å, where Zn had 4 Se at 2.47 Å.", "In HSE06 some of the charge is in a band at a charge of 0, so that state is left out.", "At a charge of −1 the extra electrons spread widely from each of the search's usual starting structures that settled in PBEsol, whose conduction band lies too low. So four distorted starting structures were relaxed again at a k-point where that band lies 0.43 eV higher. The lowest structure that kept those electrons localised was relaxed in r²SCAN at the usual k-point, and kept them there too.", "These further numbers aren't settled. A state at a charge of 0 isn't counted, since some of the charge is in a band. If it is counted, then by HSE06's own states, at +1, 0 and −1, (+1/0) lies 0.32 eV inside the conduction band. The energy of so spread an electron depends on the cell. At its one k-point, the perfect crystal's lowest empty level lies 0.73 eV above the conduction-band bottom, and the electron gains up to 0.10 eV by exchange with itself.", "A shallow level's depth isn't the hybrid's own, since the model takes its mass and permittivity from the study in r²SCAN. HSE06 often makes so wide a gap too narrow, by a few tenths of an eV or, in the widest, by over 2 eV, so levels may lie further from one edge or both than is given, and one just inside the true gap may be missed."]}, "run_times": {"this_property": ["Our DFT code, r²SCAN single point (7 atoms, 4×4×4 k-mesh): 7 s on 4 vCPUs (AMD EPYC).", "Our DFT code, HSE06 single point with band energies (7 atoms, 4×4×4 k-mesh, bands at 2 k-points): 37 s on 16 vCPUs (AMD EPYC).", "Our DFT code, r²SCAN single point with band energies (7 atoms, 128 k-points, bands at 4 k-points): 13 s on 4 vCPUs (AMD EPYC).", "Our DFT code, r²SCAN DFPT Γ-point phonons, permittivity and Born charges with their ground state (7 atoms, 5×5×5 k-mesh, further k-points of its own for the field's response): 41 s on 16 vCPUs (AMD EPYC).", "pydefect, finite-size charge corrections, 14 runs: 2 to 3 s each on 4 vCPUs (AMD EPYC), summing to 33 s.", "Its runs, timed or not, include those on the perfect crystal, and the semilocal search for the defect's structures."]}}